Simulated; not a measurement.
{"formula": "BiIn3Te2", "space_group": "I4/mmm", "property": "surface energy and work function", "of": {"face": "(1 0 1)", "termination": "half a plane of Bi, with In at 0.71 Å beneath it as cut"}, "method": {"name": "r²SCAN+rVV10 on a slab", "program": "dft", "known_error": "In our r²SCAN tests, work functions were 0.2 eV too low on average and up to 0.7 (37 faces of 16 crystals), and five elements' mean surface energies within 21% of measurement; compounds' are untested."}, "notes": ["The surface stress is rough: in our test on one face of a metal, it went from 0.8 to 1.9 N/m with the mesh and the thickness.", "The cut leaves half of one plane on each side, and a face that ends in a whole plane can have very different values.", "The slab is bare and stoichiometric. A learned potential (PET-OMat) chose its cut and starting positions, from which r²SCAN+rVV10 relaxed it, with its middle held. A reconstruction may have been missed, and no other thickness was tried.", "The values leave out spin–orbit coupling."], "structure": {"cell": {"a": 4.398, "c": 18.487}, "sites": [["Bi", "2a", 0, 0, 0], ["In", "2b", 0, 0, 0.5], ["In", "4e", 0, 0, 0.1661], ["Te", "4e", 0, 0, 0.3294]], "relaxed_in": "r²SCAN+rVV10", "starting_structure": "a calculated one from the Alexandria database", "slab": {"atoms": 48, "thickness_A": 17.1, "surface_cell": {"a": 8.8, "b": 9.75, "gamma": 103.0}}}, "values": {"surface_energy_J_per_m2": 0.54, "work_function_eV": 4.39, "tensile_surface_stress_averaged_over_directions_N_per_m": 0.7, "outer_atoms_move_out_from_slab_middle_A": {"Bi": 0.09}}, "ground_state": {"method": "r²SCAN+rVV10", "program": "dft", "energy_above_hull_meV_per_atom": 30, "magnetic_order": "none"}, "notes_on_the_results": {"notes": ["The cut breaks 9.6 In–Te (3.11 Å) and 7.2 Bi–In (3.07 to 3.11 Å) bonds per nm², for the two new faces together.", "Another cut of this face gives 0.56 J/m², as the mean of its two sides.", "Another cut of this face gives 0.58 J/m²."]}, "run_times": {"this_property": ["The learned potential PET-OMat, first guess at the structure, which DFT may not use (6 atoms): 8 s on 4 vCPUs (Intel Xeon).", "The learned potential PET-OMat, screening and relaxations of candidate slabs, 3 runs (at most 112 atoms): from 36 s (1 face) to 5.2 min (13 faces) on 16 vCPUs (AMD EPYC), summing to 6.8 min.", "r²SCAN+rVV10 relaxation in a fixed cell (12 atoms, 81 k-points, cell with vacuum, 4 steps): 6 s on 16 vCPUs (AMD EPYC).", "r²SCAN+rVV10 single point, 3 runs: from 25 s (12 atoms, 169 k-points, cell with vacuum) to 1.9 min (6 atoms, 1,701 k-points) on 4 vCPUs (Intel Xeon), summing to 2.9 min.", "r²SCAN+rVV10 relaxation in a fixed cell, 4 runs (cell with vacuum): from 41 s (30 atoms, 36 k-points, 4 steps) to 6.0 min (48 atoms, 20 k-points, 7 steps) on 16 vCPUs (Intel Xeon), summing to 11 min.", "r²SCAN+rVV10 single point, 6 runs: from 36 s (6 atoms, 1,248 k-points) to 3.5 min (48 atoms, 42 k-points, cell with vacuum) on 16 vCPUs (Intel Xeon), summing to 13 min.", "Together these used 8.5 vCPU-hours.", "These runs were for 5 cuts of its faces together."]}}